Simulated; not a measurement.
{"step": "Ru(CH2CHCHCH2)(PhEt)* → Ru(CH2CHCHCH)(PhEt)* + H*", "covered_by": "NH*, 12 in the cell, or 7.5 a nm²", "abbreviations": {"PhEt": "ethylbenzene, C8H10"}, "face": "Ru(0001)", "about": "Part of a network of reactions for the thermal atomic layer deposition of Ru on itself. The slab was cut from the crystal at rev-vdW-DF2's lattice (a = 2.711, c = 4.276 Å), and is 6.4 Å thick, with its lowest 50% of atoms held. In rev-vdW-DF2's tests of this slab with Cl, CO and an adatom, a finer k-mesh than the energies' moved an energy of adsorption by up to 0.01 eV (0.5%), a wider cell (where the site was the same) by 0.01 eV (0.6%), and more held layers by 0.07 eV (3.3%), where the percentages are of those energies' mean size.", "method": "Plane-wave PAW DFT in our DFT code. rev-vdW-DF2 made the structures and vibrations, from starts that learned potentials proposed, and r²SCAN+rVV10, optB88-vdW and RPBE are single points on those structures. optB88-vdW is close kin to rev-vdW-DF2, so their agreement shows little. RPBE has no dispersion, so it binds large fragments too weakly, to the slab and to each other. A star marks what is adsorbed. Energies are electronic, with no zero-point energy unless they say so. PET-MAD ran with D3 dispersion. The slab is Ru100, with its lowest 50 atoms held, in a cell of 1.59 nm² by 27.5 Å, with a dipole correction. Its k-mesh is 2×2 shifted for structures and 3×3 shifted for energies, which are extrapolated from a Gaussian smearing of 0.2 eV. Each energy had a search for lower electronic states. rev-vdW-DF2's also tested for a magnet, and the other methods have spin only where it found one. In a bond or a structure the slab's atoms are marked (s) and the layer's (l), and z is from the slab's highest atom under the layer alone. Atoms count as bonded within 1.22 times the sum of their covalent radii plus 0.1 Å, and hollows of different stacking aren't told apart. Wavenumbers are with the slab held still, so by the reduced mass the stretch of a bond to one of its atoms is too low, by up to about half where that atom is much the lighter. The layer is held still too, so the stretch of a heavy atom's bond to one of its light atoms can be several times too low. The layer's copies are spectators, and whatever the equation names is added to them. Every structure has that same count, which stay whole on the slab but are arranged anew, and its energy is taken against the layer alone, as its own search arranged it, which needn't be the lowest way. What is added can squeeze the spectators into the rest of a small cell, which can cost more than on a wide face at this coverage. Only a metal atom that is added, bare or in a complex, may bond to spectators, and not if one of its ligands is their like. Any other bond to one counts as another species, and so as another step. Whether such a layer would form, or last at a process's temperature, isn't tested here. Each reactant and product is at its lowest found, in a cell of its own with the whole layer. But Ru(CH2CHCHCH2)(PhEt)* was sought by landing the free molecule, so a lower form may lie behind a barrier. A path may pass through such a form, and the values still count from the given one.", "the_layer_alone_in_rev-vdW-DF2": {"copies_by_their_bonds": {"N to 3 Ru": 12}}, "search": "The learned potential PET-MAD began 18 scans and 40 guesses with the bonds half made, tried tops in 64 further arrangements of the spectators, and refined the lowest. A further search put DFT's top on the clean face among the spectators. Another search began from a low pose of Ru(CH2CHCHCH2)(PhEt)* that DFT had relaxed, and DFT also tried pulling that apart. DFT tried only the lowest few paths, and a lower one may exist. Moves between sites, of the spectators too, are taken to be faster than the step.", "known_errors": ["Against 15 barriers of small molecules on Ru, Rh, Ir and NiAl, derived from measurements (three are those of functionals that match molecular beams, one of them RPBE), the mean absolute error was 0.41 eV (46% of the mean size) in rev-vdW-DF2, 0.50 (55%) in r²SCAN+rVV10, 0.35 (39%) in optB88-vdW and 0.16 (18%) in RPBE. On average rev-vdW-DF2 put the 7 from the gas 0.56 eV (77%) too low, the 5 splittings on the surface 0.29 eV (31%) too low and the 3 recombinations 0.28 eV (22%) too high. In rev-vdW-DF2, 29 differences between them of over 0.2 eV (0.87 on average) were 58% off, and 86% had the right sign. So rev-vdW-DF2 missed our pass mark (0.2 eV and 25%, with differences under 50% off and 85% right in sign). RPBE met it. Trends between faces are barely tested. No measured case had a halogen, a precursor or a large ligand, or was on Mo or a silicide.", "In all 26 whole reactions that were checked against tabulated enthalpies (of metal halides, carbonyls and RuO₄), all four methods put the way from the gaseous precursor to the film too far uphill, by a mean 1.6 to 1.9 eV a molecule (47% to 57% of the mean size). Their spread doesn't show this error, and how it's shared among the steps is unknown.", "That check is of clean faces. Among spectators only two values were checked, water's binding among O on Ru and CO's barrier to burning among O on Rh (with 0.44 of a layer, against the measured 0.5), and the mean absolute error was 0.18 eV (20% of the mean size) in rev-vdW-DF2, 0.33 (37%) in r²SCAN+rVV10, 0.18 (21%) in optB88-vdW and 0.27 (30%) in RPBE. These are too few for a pass.", "A lower arrangement may exist. A fragment that is no step's reactant has seldom had such a start.", "Of 161 random states and tops on covered faces, a search twice as long from another seed found one lower by over 0.1 eV for 29 (18%), by 1.12 eV at most, and only a higher one for 25. It found one for 1 of the 2 that had none.", "In 14 random cases with no spin in the narrower cells, VASP's r²SCAN+rVV10 gave the saddles' heights over their two ends within 0.008 eV of this program's on average (1.0% of their mean size), and 0.04 eV at worst."], "outcome": "The top is a saddle that was converged on DFT's forces, with a negative curvature along its mode. DFT relaxations from its two sides gave the structures before and after it. Those could stop at 0.05 eV/Å, so either may be a shelf and no true minimum.", "top_above_the_reactants_eV": {"covered": {"rev-vdW-DF2": 1.17, "r²SCAN+rVV10": 1.19, "optB88-vdW": 1.18, "RPBE": 0.99, "range": "0.20 eV, 18% of their mean size (0.02 eV without RPBE)"}, "clean": {"rev-vdW-DF2": 0.45, "r²SCAN+rVV10": 0.45, "optB88-vdW": 0.56, "RPBE": 0.59}}, "top_above_the_free_molecule_eV": {"covered": {"rev-vdW-DF2": -0.42, "r²SCAN+rVV10": -0.9, "optB88-vdW": -0.33, "RPBE": 2.96, "range": "3.86 eV, 335% of their mean size (0.57 eV without RPBE)", "signs": "differ, but only by RPBE's"}, "clean": {"rev-vdW-DF2": -3.07, "r²SCAN+rVV10": -3.56, "optB88-vdW": -2.86, "RPBE": -0.15}}, "rise_of_the_top_from_the_clean_face_eV": {"rev-vdW-DF2": 2.65, "r²SCAN+rVV10": 2.66, "optB88-vdW": 2.53, "RPBE": 3.11, "range": "0.58 eV, 21% of their mean size (0.13 eV without RPBE)", "signs": "agree"}, "entrance": "PET-MAD pressed the molecule through the layer onto the slab and lifted it off in several ways, and DFT relaxed only the highest point of the lowest one or two, with the height of its centre held and springs that keep its bonds from stretching far, which can raise it. A point whose layer then moved by over 0.8 Å is passed over, so the easiest way in may be lower. It lay 3.3 Å from the slab, and at -0.40 eV against the free molecule in rev-vdW-DF2. So no clear barrier over the gas was seen, but the potential may hide one further in.", "rates": {"about": "By transition-state theory, at kT/h over the highest in free energy of the top and the two sides, with no tunnelling, diffusion or count of equivalent paths. Where two fragments meet, a constant is per site, and is to be multiplied by both coverages. The adsorbate's atoms vibrate harmonically on a rigid slab, with imaginary modes and those under 50 cm⁻¹ raised to that, which understates the entropy of what is loosely bound. They leave out the layer's own vibrations and the entropy of its arrangements. The products apart have no energy here, so no rise to them is counted.", "°C": [200, 300, 400], "forward": {"rev-vdW-DF2_zero_point_change_to_the_top_eV": -0.16, "rev-vdW-DF2_prefactor_over_the_top_at_300_°C_per_s": "2.7e+13", "log10_rate_constant_per_s": {"rev-vdW-DF2": [2.6, 4.6, 6.0], "r²SCAN+rVV10": [2.4, 4.4, 5.8], "optB88-vdW": [2.5, 4.5, 5.9], "RPBE": [4.5, 6.1, 7.3], "range": [2.1, 1.7, 1.5], "range_without_RPBE": [0.2, 0.2, 0.2]}}, "from_the_gas": {"about": "Of an ideal gas that is trapped at every collision, and then either leaves or takes this step, on 15 sites a nm². It assumes a free way to where the path begins, which may be a ready hole in the layer, so the real chance may be orders of magnitude lower.", "collisions_per_site_and_s_at_10_Pa": [5000.0, 4500.0, 4200.0], "log10_chance_per_collision_if_the_way_in_is_free": {"rev-vdW-DF2": [-0.1, -0.6, -1.2], "r²SCAN+rVV10": [0.0, 0.0, 0.0], "optB88-vdW": [-0.6, -1.4, -1.9], "RPBE": [-35.6, -30.3, -26.5], "range": [35.6, 30.3, 26.5], "range_without_RPBE": [0.6, 1.4, 1.9]}}}, "in_rev-vdW-DF2": {"apart": {"Ru(CH2CHCHCH2)(PhEt)*": "Ru to 3 Ru; H to 1 Ru; C to 1 Ru (×5)"}, "along_the_path": {"before": {"eV_against_the_top_on_the_structures_mesh": -0.43, "parting_C2–H4_Å": 1.1, "bonded": "Ru to 2 Ru; C to 1 Ru (×3); C to 3 Ru"}, "top": {"eV_against_the_top_on_the_structures_mesh": 0.0, "parting_C2–H4_Å": 1.53, "bonded": "Ru to 3 Ru; C to 1 Ru (×4); H to 1 Ru"}, "after": {"eV_against_the_top_on_the_structures_mesh": -0.3, "parting_C2–H4_Å": 2.37, "bonded": "Ru to 4 Ru; C to 1 Ru (×3); H to 3 Ru; C to 2 Ru"}}, "at_the_top": {"bonds_to_the_slab_Å": {"Ru1–Ru(s)": [2.62, 2.65, 3.1], "C2–Ru(s)": [2.15], "H4–Ru(s)": [1.76], "C24–Ru(s)": [2.38], "C26–Ru(s)": [2.38], "C28–Ru(s)": [2.3]}, "own_bonds_Å": {"Ru1–C2": 2.18, "Ru1–C5": 2.25, "C2–C5": 1.43, "Ru1–C7": 2.22, "C5–C7": 1.42, "Ru1–C9": 2.17, "C7–C9": 1.42, "C12–C16": 1.53, "C16–C19": 1.51, "Ru1–C20": 2.48, "C19–C20": 1.39, "Ru1–C22": 2.07, "C20–C22": 1.45, "C22–C24": 1.45, "C24–C26": 1.44, "C19–C28": 1.44, "C26–C28": 1.45}, "bader_charge_e": -0.49, "bader_charges_e": {"Ru1": 0.52, "C2": -0.3, "C5": -0.08, "C7": -0.09, "C9": -0.12, "C12": 0.03, "C16": 0.03, "C19": -0.01, "C20": -0.1, "C22": -0.09, "C24": -0.13, "C26": -0.15, "C28": -0.12}, "work_function_eV": {"the_layer_alone": 3.21, "with_it": 3.0}, "wavenumbers_cm-1": "916i 54 69 74 88 110 126 139 144 172 199 214 224 234 253 278 284 304 340 371 398 404 410 476 511 517 549 572 630 657 704 713 717 759 777 816 838 853 890 912 915 932 947 962 967 981 1001 1040 1051 1059 1073 1112 1142 1153 1192 1243 1245 1249 1289 1320 1346 1355 1364 1380 1405 1409 1430 1440 1451 1461 1484 1492 2868 2886 2925 2932 2939 2973 2973 2982 2983 2999 3001 3029 3054 3065 3087", "to_the_nearest_spectators_Å": ["H10–H(l) 2.04", "H27–N(l) 2.20", "H25–N(l) 2.42"], "structure_Å": "Ru1 0.00 0.00 2.12; C2 -1.68 -1.38 2.08; H3 -1.56 -2.47 2.15; H4 -3.00 -1.16 1.33; C5 -1.64 -0.83 3.40; H6 -1.52 -1.56 4.22; C7 -1.39 0.51 3.76; H8 -1.04 0.66 4.79; C9 -1.31 1.58 2.83; H10 -0.85 2.50 3.21; H11 -2.09 1.74 2.09; C12 2.09 -3.70 4.44; H13 1.05 -3.72 4.07; H14 2.40 -4.75 4.59; H15 2.08 -3.21 5.43; C16 3.04 -3.01 3.47; H17 4.07 -3.05 3.87; H18 3.08 -3.58 2.52; C19 2.74 -1.57 3.11; C20 1.69 -0.86 3.70; H21 1.12 -1.33 4.51; C22 1.48 0.55 3.46; H23 1.13 1.18 4.28; C24 2.28 1.19 2.44; H25 2.33 2.28 2.47; C26 3.45 0.50 1.94; H27 4.36 1.12 1.99; C28 3.63 -0.91 2.21; H29 4.67 -1.26 2.24; Ru(s) -1.91 -1.14 -0.04; Ru(s) -0.54 1.15 -0.18; Ru(s) 0.83 -1.18 -0.11; Ru(s) 2.12 1.10 0.06; Ru(s) 3.54 -1.18 -0.08; H(l) -0.59 4.25 2.21; N(l) 6.23 1.96 1.19; N(l) 2.16 4.31 1.17"}}, "notes": ["In RPBE the reactant lies above the free molecule at this structure, so barriers and rates from that state mean little there."], "doubts": ["Some of these results are doubtful; see the notes after them."], "notes_on_the_results": {"doubts": ["Ru(CH2CHCHCH2)(PhEt)* has a ring that lies on the surface, and holds its Ru by only one carbon, so it's well on the way to splitting.", "Ru(CH2CHCHCH2)(PhEt)* on the clean face is 0.16 eV higher in rev-vdW-DF2 in the lowest pose found with no bond past the usual limit."]}, "run_times": ["a search for a fragment's layers with the learned potential PET-MAD (162 atoms): 2,599 s on 16 vCPUs (AMD EPYC).", "anneals by molecular dynamics, and relaxations with a learned potential, and not DFT (124 atoms): 93 s on one shared H100.", "relaxations with a learned potential, and not DFT (124 atoms): 1 s on one shared H100.", "rev-vdW-DF2 relaxation of a slab in our DFT code, 4 runs (124 atoms): 105 to 121 s each on 16 vCPUs (AMD EPYC).", "rev-vdW-DF2 single point on a slab in our DFT code, with a search for lower electronic states, 4 runs (124 to 153 atoms): 66 to 1,456 s each on 16 vCPUs (AMD EPYC).", "a search for a fragment's poses with the learned potential PET-MAD (129 atoms): 1,349 s on 16 vCPUs (AMD EPYC).", "a search for a step's saddles with the learned potential PET-MAD, 4 runs (129 to 153 atoms): 851 to 2,637 s each on 16 vCPUs (AMD EPYC, Intel Xeon).", "a search for a fragment's poses among spectators with the learned potential PET-MAD (153 atoms): 1,849 s on 16 vCPUs (AMD EPYC).", "rev-vdW-DF2 search for a saddle and its ends in our DFT code, with the learned potential PET-MAD choosing the steps, 4 runs (153 atoms): 1,239 to 3,334 s each on 16 vCPUs (AMD EPYC, Intel Xeon).", "r²SCAN+rVV10 single point on a slab in our DFT code, with a search for lower electronic states, 2 runs (124 to 153 atoms): 358 to 1,719 s each on 16 vCPUs (AMD EPYC, Intel Xeon).", "optB88-vdW single point on a slab in our DFT code, with a search for lower electronic states, 2 runs (124 to 153 atoms): 111 to 234 s each on 16 vCPUs (AMD EPYC, Intel Xeon).", "RPBE single point on a slab in our DFT code, with a search for lower electronic states, 2 runs (124 to 153 atoms): 78 to 424 s each on 16 vCPUs (AMD EPYC, Intel Xeon).", "rev-vdW-DF2 force constants of an adsorbate by finite differences in our DFT code, 5 runs (153 atoms): 1,932 to 6,486 s each on 16 vCPUs (AMD EPYC, Intel Xeon)."]}